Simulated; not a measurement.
{"formula": "Bi3CrO7", "space_group": "C222_1", "property": "band gap", "method": {"name": "HSE06, without phonons or spin–orbit coupling, but for the values that name the coupling", "program": "dft", "known_error": "In our tests on 44 magnetic insulators of 3d metals, HSE06 missed the measured gap, mostly an edge of absorption, by 0.7 eV on average, and was usually too wide."}, "notes": ["Whether the gap is direct is judged in the zone of the magnetic cell, which is twice as large as the crystal's primitive cell and folds its bands.", "HSE06 can hold up moments and open a false gap in a compound that is really a metal, as many with one d electron or a mixed valence are.", "That is with the moments along c, and is only an estimate, since a magnet's band edges may be other states in the two methods.", "The remaining notes are on the crystal's structure and ground state.", "r²SCAN+U can choose the wrong magnetic order, or give one to a crystal that really has none."], "caution": "The crystal's structure or ground state is in some doubt; see the notes after the results.", "structure": {"cell": {"a": 7.691, "b": 10.467, "c": 7.369}, "sites": [["Bi", "4a", 0.0431, 0, 0], ["Bi", "8c", 0.232, 0.2688, 0.7603], ["Cr", "4a", 0.5035, 0, 0], ["O", "4b", 0, 0.1425, 0.25], ["O", "4b", 0, 0.5567, 0.25], ["O", "4b", 0, 0.8562, 0.25], ["O", "8c", 0.1789, 0.3702, 0.0391], ["O", "8c", 0.1985, 0.3797, 0.4648]], "relaxed_in": "r²SCAN+U (U = 1 eV on Cr)", "starting_structure": "a calculated one from the Alexandria database"}, "values": {"band_gap_eV": 0.63, "gap_type": "indirect, but nearly direct", "least_direct_gap_eV": 0.66, "band_gap_with_spin_orbit_eV": 0.61, "sizes_of_the_largest_moments_within_atomic_spheres_μB": {"Cr": 2.17, "O": 0.27}}, "ground_state": {"method": "r²SCAN+U", "program": "dft", "energy_above_hull_meV_per_atom": 119, "band_gap_eV": 0.17, "band_gap_with_spin_orbit_eV": 0.14, "magnetic_order": "antiferromagnetic"}, "notes_on_the_results": {"notes": ["The gap with spin–orbit coupling is HSE06's, less the 0.02 eV that the coupling takes from the gap in r²SCAN+U on this structure.", "The coupling changes the ground state's gap by at most a third, and on average narrows its direct gaps by under a third of the least one, so the bands are taken not to be inverted by it.", "The remaining notes are on the crystal's structure and ground state.", "In its magnetic order, a distortion shifts atoms by up to 0.06 Å, which is averaged out in the structure that is given.", "The ground state's band edges weren't searched for again with spin–orbit coupling, so its gap with that may be too wide."]}, "run_times": {"this_property": ["HSE06 single point with band energies, 5 runs (44 atoms, 18 k-points, spin-polarised): from 2.8 min (bands at 8 k-points) to 4.4 min (bands at 14 k-points) on 32 vCPUs (AMD EPYC), summing to 18 min.", "PBEsol+U single point, 6 runs (44 atoms, 4 k-points, spin-polarised): 16 to 26 s each on 4 vCPUs (AMD EPYC), summing to 2.0 min.", "PBEsol+U search for the lowest filling of the orbitals (44 atoms, 4 k-points, spin-polarised, light settings): 39 s on 4 vCPUs (AMD EPYC).", "Together these used 9.8 vCPU-hours."]}}